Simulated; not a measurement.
{"formula": "Ca5Au4Bi", "space_group": "P4/mmm", "property": "relaxed structure and formation energy", "method": {"name": "r²SCAN", "program": "dft", "known_error": "On alloys and other crystals with few anions or none in our tests, it missed measured formation enthalpies by 0.05 eV per atom and volumes by 1.5% on average. Its competing phases and elements may have used any of our builds. Put on one zero, their energies agreed within 0.13 meV per atom in nine of ten, but about one magnetic run in fifty ended in another state."}, "notes": ["A learned potential took the relaxation's first steps, and DFT finished it. No distortion of lower symmetry was looked for, except any that an order of spins or orbitals brings, so the crystal may be unstable against one.", "The values with spin–orbit coupling rest on a further run, with no atom moved. All the others leave it out.", "The hull is built from a list of measured and predicted phases of these elements, in the same method. Most of those were relaxed by a learned potential and then loosely by DFT, which in a few left the potential's cell as it was.", "In our tests the cohesive energies of 22 transition metals missed by 0.4 eV per atom on average, and a compound carries its elements' errors in proportion.", "Without spin–orbit coupling, which lowers free atoms of Tl, Pb, Bi and Po, the cohesive energy is too high.", "The states at the Fermi level are averaged over about 0.1 eV.", "A label such as Ca1 counts that element's sites, in the structure's order.", "The formation energy is relative to fcc Ca, fcc Au and rhombohedral Bi.", "Our list of phases has no other structure of this formula, so none was compared."], "structure": {"cell": {"a": 3.664, "c": 18.492}, "sites": [["Ca", "1a", 0, 0, 0], ["Ca", "2g", 0, 0, 0.1915], ["Ca", "2g", 0, 0, 0.3819], ["Au", "2h", 0.5, 0.5, 0.0946], ["Au", "2h", 0.5, 0.5, 0.2861], ["Bi", "1d", 0.5, 0.5, 0.5]], "relaxed_in": "r²SCAN", "before_relaxation": {"source": "a calculated one from the Alexandria database", "space_group": "P4/mmm", "cell": {"a": 3.691, "c": 18.719}, "sites": [["Ca", "1a", 0, 0, 0], ["Ca", "2g", 0, 0, 0.1918], ["Ca", "2g", 0, 0, 0.3828], ["Au", "2h", 0.5, 0.5, 0.0958], ["Au", "2h", 0.5, 0.5, 0.2875], ["Bi", "1d", 0.5, 0.5, 0.5]]}}, "values": {"formation_energy_eV_per_atom": -0.822, "energy_above_hull_meV_per_atom": 81, "cohesive_energy_eV_per_atom": 3.46, "band_gap_eV": 0.0, "states_at_fermi_level_per_eV_per_atom": 0.57, "unenhanced_sommerfeld_coefficient_mJ_per_K2_per_mol_of_atoms": 1.34, "density_g_per_cm3": 8.01, "volume_Å3_per_atom": 24.82, "magnetic_order": "none", "formation_energy_with_spin_orbit_eV_per_atom": -0.823, "band_gap_with_spin_orbit_eV": 0.0, "states_at_fermi_level_with_spin_orbit_per_eV_per_atom": 0.5, "dimensions_of_bonding": 3, "is_polar": false, "nearest_neighbours_Å": {"Ca–Au": 3.13, "Ca–Bi": 3.39}, "neighbours": {"Ca1": "8 Au at 3.13 Å and 6 Ca (2 at 3.54 and 4 at 3.66 Å)", "Ca2": "8 Au (4 at 3.13 and 4 at 3.15 Å) and 6 Ca (1 at 3.52, 1 at 3.54 and 4 at 3.66 Å)", "Ca3": "4 Au at 3.14 Å, 4 Bi at 3.39 Å and 5 Ca (1 at 3.52 and 4 at 3.66 Å)", "Au1": "8 Ca (4 at 3.13 and 4 at 3.15 Å) and 2 Au at 3.50 and 3.54 Å", "Au2": "8 Ca (4 at 3.13 and 4 at 3.14 Å) and 1 Au at 3.54 Å", "Bi": "8 Ca at 3.39 Å and 4 Bi at 3.66 Å"}, "shortest_distances_of_other_pairs_Å": {"Au–Bi": 3.96}, "lowest_mixture_of_other_formulas": [{"formula": "CaAu", "space_group": "P2_1/m", "share_of_atoms": 0.511, "formation_energy_eV_per_atom": -0.853, "structure_is_by_analogy": true}, {"formula": "Ca5AuBi3", "space_group": "Cmc2_1", "share_of_atoms": 0.3, "formation_energy_eV_per_atom": -1.043, "structure_is_from": "our own calculations"}, {"formula": "Ca7Au10", "space_group": "Cmce", "share_of_atoms": 0.189, "formation_energy_eV_per_atom": -0.817, "structure_is_by_analogy": true}], "energy_above_that_mixture_meV_per_atom": 81}, "notes_on_the_results": {"notes": ["No lower state came from starting with parallel or opposed spins."]}, "run_times": {"relaxation_and_ground_state": ["The learned potential PET-MAD, first guess at the structure, which DFT may not use (10 atoms): 9 s on 4 vCPUs (Intel Xeon).", "r²SCAN single point, 10 runs: from 10 s (10 atoms, 128 k-points, light settings) to 36 s (20 atoms, 64 k-points, spin-polarised, light settings) on 4 vCPUs (AMD EPYC), summing to 2.9 min.", "r²SCAN single point, 3 runs (20 atoms, spin-polarised, light settings): from 12 s (81 k-points) to 16 s (64 k-points) on 16 vCPUs (AMD EPYC), summing to 42 s.", "r²SCAN relaxation (10 atoms, 144 k-points, 4 steps): 23 s on 4 vCPUs (AMD EPYC).", "r²SCAN relaxation (10 atoms, 392 k-points, 5 steps): 15 s on 16 vCPUs (AMD EPYC).", "r²SCAN single point with band energies (10 atoms, 256 k-points, bands at 124 k-points): 15 s on 16 vCPUs (AMD EPYC).", "r²SCAN single point with density of states (10 atoms, 98 k-points, 784-point k-mesh for the density of states): 28 s on 4 vCPUs (AMD EPYC).", "r²SCAN+SOC single point with density of states (10 atoms, 98 k-points, 784-point k-mesh for the density of states): 20 s on 16 vCPUs (AMD EPYC).", "Together these used 40 vCPU-minutes."]}}